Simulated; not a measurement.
{"formula": "Mn2Ni", "space_group": "Pnma", "property": "Bader charges", "method": {"name": "r²SCAN, with Bader's analysis of the density", "program": "our DFT code", "known_error": "In our tests on over 100 crystals, our DFT code's and VASP's mean charges of an element differed by 0.01 e in the median, and by about 0.3 e at most, in perchlorates, where our DFT code's match a calculation with all the electrons."}, "notes": ["Sites are numbered by element in the order of the structure's list, and are given only where an element's atoms differ by 0.05 e or more.", "A Bader charge is not an oxidation state: in a salt it's usually smaller, and in an alloy it also counts how the atoms share the space.", "Our own script averages the atoms' charges, and gives any maximum of the density on a bond between two like atoms of a non-metal or metalloid to those atoms.", "Electrons between the atoms, as in an electride, count as an atom's unless the density has a maximum there.", "The remaining notes are on the crystal's structure and ground state.", "r²SCAN can give a metal moments that are too large, or that the real one lacks, and can choose the wrong order.", "r²SCAN's large moments on Mn made several metals' volumes over 5% too large in our tests."], "caution": "The crystal's structure or ground state is in some doubt; see the notes after the results.", "structure": {"cell": {"a": 5.025, "b": 4.076, "c": 7.577}, "sites": [["Mn", "4c", 0.0826, 0.25, 0.2785], ["Mn", "4c", 0.1528, 0.25, 0.9363], ["Ni", "4c", 0.1539, 0.25, 0.603]], "relaxed_in": "r²SCAN", "starting_structure": "a calculated one from the Alexandria database"}, "values": {"mean_charges_e": {"Mn": 0.37, "Ni": -0.75}, "charges_of_unlike_sites_e": {"Mn1": 0.34, "Mn2": 0.41}, "mean_basin_volumes_Å3": {"Mn": 12.3, "Ni": 14.2}}, "ground_state": {"method": "r²SCAN", "program": "our DFT code", "energy_above_hull_meV_per_atom": 41, "magnetic_order": "antiferromagnetic"}, "notes_on_the_results": {"notes": ["The remaining notes are on the crystal's structure and ground state.", "In its magnetic order, a distortion strains the crystal by up to 0.2% and shifts atoms by up to 0.09 Å, which is averaged out in the structure that is given."]}, "run_times": {"this_property": ["Our DFT code, r²SCAN single point with Bader charges (24 atoms, 288 k-points, spin-polarised): 2.5 min on 16 vCPUs (AMD EPYC)."]}}